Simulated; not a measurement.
{"formula": "La2Cu3Ga", "space_group": "Fmmm", "property": "surface energy and work function", "of": {"face": "(0 1 0)", "terminations": ["LaCu2, with LaCuGa at 2.16 Å beneath it as cut", "LaCuGa, with LaCu2 at 2.16 Å beneath it as cut"]}, "method": {"name": "r²SCAN on a slab", "program": "dft", "known_error": "In our r²SCAN tests, work functions were 0.2 eV too low on average and up to 0.7 (37 faces of 16 crystals), and five elements' mean surface energies within 21% of measurement; compounds' are untested."}, "notes": ["The surface stress is rough: in our test on one face of a metal, it went from 0.8 to 1.9 N/m with the mesh and the thickness.", "The cut breaks 20.0 La–Cu (3.14 to 3.24 Å), 6.7 La–Ga (3.21 Å), 3.3 Cu–Cu (2.52 Å) and 3.3 Cu–Ga (2.47 Å) bonds per nm², for the two new faces together.", "The slab's two sides differ, so its energy and stress are their means, and any pair of numbers is in the order of the terminations.", "The slab is bare and stoichiometric. A learned potential (PET-OMat) chose its cut and starting positions, from which r²SCAN relaxed it, with its middle held. A reconstruction may have been missed, and no other thickness was tried."], "values": {"mean_surface_energy_J_per_m2": 1.18, "work_function_eV": [3.24, 3.59], "mean_tensile_surface_stress_averaged_over_directions_N_per_m": 0.9, "outer_atoms_move_out_from_slab_middle_A": [{"Cu": -0.12, "La": -0.12}, {"La": -0.15, "Cu": -0.16, "Ga": 0.09}]}, "structure": {"cell": {"a": 7.973, "b": 8.632, "c": 15.084}, "sites": [["La", "8f", 0.25, 0.25, 0.25], ["La", "8g", 0.2381, 0, 0], ["Cu", "8i", 0, 0, 0.1675], ["Cu", "16m", 0, 0.2482, 0.4173], ["Ga", "8i", 0, 0, 0.3353]], "relaxed_in": "r²SCAN", "starting_structure": "a calculated one from the Alexandria database", "slab": {"atoms": 36, "thickness_A": 12.9, "surface_cell": {"a": 7.97, "b": 8.53, "gamma": 117.9}}}, "ground_state": {"method": "r²SCAN", "program": "dft", "energy_above_hull_meV_per_atom": 37, "magnetic_order": "none"}, "run_times": {"this_property": ["The learned potential PET-OMat, first guess at the structure, which DFT may not use (12 atoms): 12 s on 4 vCPUs (Intel Xeon).", "The learned potential PET-OMat, screening and relaxations of candidate slabs, 3 runs (at most 112 atoms): from 54 s (1 face) to 4.0 min (13 faces) on 16 vCPUs, summing to 6.1 min.", "r²SCAN relaxation in a fixed cell, 5 runs (cell with vacuum): from 3.6 min (24 atoms, 35 k-points, 4 steps) to 44 min (48 atoms, 28 k-points, 6 steps) on 16 vCPUs, summing to 91 min.", "r²SCAN single point, 9 runs: from 70 s (12 atoms, 784 k-points) to 17 min (48 atoms, 50 k-points, cell with vacuum) on 16 vCPUs, summing to 46 min.", "Together these used 38 vCPU-hours.", "These runs were for 5 cuts of its faces together."]}}